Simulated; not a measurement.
{"material": "amorphous Sc₀.₈Er₀.₂O₁.₅ on Si", "family": "amorphous insulators on silicon, germanium and other cubic channels", "design": {"channel": "Si", "host": "Sc", "guest": "Er", "share": 0.2, "nitrogen": 0}, "what": "one cell of amorphous Sc₀.₈Er₀.₂O₁.₅", "formula": "Er8Sc32O60", "method": "Quenched from the melt with the learned potential PET-MAD, which also gave the vibrations, and relaxed with its cell in r²SCAN (our DFT code). The gap with vibrations is from one snapshot, so its difference from the gap at rest is noisy. A gap is at Γ. It passes over one filled level for every 20 anions, and up to as many empty ones that are spread over fewer than ten atoms. Our DFT code is version 0.2.0, and VASP is version 6.6.1, in our patched build r10. PET-MAD gives forces in two ways, as the gradient of its energy and by a quicker direct prediction, which needn't agree with it. This cell was quenched with the gradient, and the glasses in the method's own check against measurements with the direct forces. The optical permittivity is from r²SCAN in VASP.", "check_against_measurements": {"summary": "This method failed its check, against internal photoemission from one group on 12 channels and photoemission from seven groups on silicon. Between channels, a change in the insulator's conduction edge over the channel's valence edge was 0.68 eV off (root mean square), where 0.5 was allowed and predicting no change gives 0.70. A change of insulator was 0.69 eV off for electrons, against 0.64, and 0.87 for holes, against 0.92. Without silica, both were about twice as far off as predicting no change. Against internal photoemission, the conduction edges of insulators other than silica lay 0.5 eV too low on silicon, on average, and 0.5 eV too high on germanium. Barriers for holes were 0.7 eV too high on average, and Al₂O₃'s and HfO₂'s on silicon 0.9 to 2.3 eV too high. Nine of the alloy channels weren't compared, SiGe among them. The channel's gap, which the barrier for electrons subtracts, is unchecked, as are the density, the permittivity and the bonds.", "properties": {}}, "known_limit": "Where our DFT code holds a lanthanide's 4f shell in the core, it uses pslibrary's PAW files with an added f projector. That projector was set by agreement with VASP, so a repeat in VASP isn't wholly independent.", "caveats": ["The learned potential treated Er as Y. DFT has Er with its 4f shell in the core, so the edges leave out any 4f levels.", "By our own rule, a cell is partly crystallised if its cations' strongest Bragg peak is over half a perfect crystal's. Glassy ones have 0.15 to 0.4 of it, and some lie between.", "The hybrid's gaps of these glasses can miss those of real films by about 2 eV either way. Silica's is 9.9 eV against a measured 8.9 (Afanas'ev and Stesmans, 2000)."], "quench_ps": 13.8, "partly_crystallised": false, "density_g_cm3": 4.78, "optical_permittivity_zz": 4.095, "gap_ev": {"r2scan": 4.406, "hse06": 5.546, "dielectric_dependent_pbe0": 6.246, "dielectric_dependent_pbe0_with_vibrations": 6.151}, "cations": {"Er": {"anions_around": 6.75, "median_bond_angstrom": 2.26}, "Sc": {"anions_around": 5.844, "median_bond_angstrom": 2.112}}, "largest_force_left_ev_angstrom": 0.042, "structure_from_learned_potential": {"lattice_angstrom": [[10.957, 0.0, 0.0], [0.0, 10.957, 0.0], [0.0, 0.0, 10.957]], "sites_fractional": [["Er", 0.8105, 0.4572, 0.0207], ["O", 0.259, 0.2648, 0.9201], ["O", 0.2983, 0.0359, 0.7258], ["Sc", 0.0975, 0.8127, 0.7567], ["Sc", 0.07, 0.5955, 0.9846], ["Sc", 0.5016, 0.6936, 0.5541], ["Sc", 0.4345, 0.2888, 0.9552], ["Sc", 0.233, 0.7777, 0.5088], ["O", 0.8721, 0.58, 0.3679], ["O", 0.5193, 0.2119, 0.8196], ["O", 0.9252, 0.4865, 0.6116], ["Sc", 0.7586, 0.1431, 0.5021], ["O", 0.3729, 0.244, 0.5496], ["Sc", 0.3963, 0.8702, 0.808], ["O", 0.444, 0.5283, 0.648], ["Sc", 0.9625, 0.8819, 0.4775], ["Sc", 0.741, 0.9238, 0.2148], ["O", 0.2289, 0.5567, 0.4807], ["Er", 0.2894, 0.6078, 0.2807], ["Sc", 0.0298, 0.5887, 0.4973], ["O", 0.0601, 0.4107, 0.4027], ["O", 0.3088, 0.9373, 0.4398], ["Sc", 0.938, 0.7019, 0.2372], ["O", 0.2271, 0.8282, 0.8862], ["Sc", 0.1198, 0.3578, 0.8314], ["Er", 0.197, 0.0716, 0.9074], ["O", 0.7401, 0.295, 0.9434], ["O", 0.4757, 0.7132, 0.9027], ["Sc", 0.9716, 0.3235, 0.5555], ["Er", 0.5432, 0.3795, 0.5473], ["Er", 0.9028, 0.8543, 0.9758], ["O", 0.107, 0.9061, 0.5942], ["Sc", 0.9348, 0.1167, 0.2755], ["O", 0.6133, 0.1893, 0.5972], ["Er", 0.8443, 0.604, 0.7383], ["Sc", 0.9087, 0.4158, 0.2878], ["O", 0.8976, 0.9971, 0.129], ["Sc", 0.2269, 0.0109, 0.2752], ["O", 0.7105, 0.5908, 0.915], ["O", 0.0383, 0.7631, 0.0901], ["Sc", 0.6838, 0.2338, 0.2085], ["O", 0.4715, 0.4578, 0.9168], ["O", 0.9757, 0.7077, 0.8561], ["O", 0.4892, 0.2415, 0.1286], ["O", 0.2171, 0.5332, 0.8669], ["Sc", 0.7071, 0.9136, 0.7256], ["Sc", 0.456, 0.8649, 0.3275], ["O", 0.351, 0.7555, 0.6571], ["O", 0.0627, 0.175, 0.6066], ["O", 0.0156, 0.9603, 0.8404], ["O", 0.9634, 0.5309, 0.1431], ["O", 0.2242, 0.6243, 0.0913], ["Sc", 0.6328, 0.7395, 0.0142], ["O", 0.6786, 0.0839, 0.0965], ["O", 0.9743, 0.4608, 0.8969], ["Sc", 0.569, 0.5561, 0.7918], ["Sc", 0.2593, 0.5582, 0.682], ["O", 0.121, 0.6717, 0.6431], ["O", 0.2991, 0.8283, 0.2232], ["O", 0.84, 0.8257, 0.3454], ["O", 0.6005, 0.8147, 0.4392], ["O", 0.2365, 0.1904, 0.3527], ["O", 0.0552, 0.0141, 0.3665], ["O", 0.7164, 0.4241, 0.2002], ["O", 0.7791, 0.0706, 0.8153], ["O", 0.7187, 0.8409, 0.8922], ["Sc", 0.9449, 0.091, 0.7182], ["O", 0.1716, 0.0088, 0.0992], ["Sc", 0.5032, 0.0339, 0.0926], ["Er", 0.2144, 0.0795, 0.5427], ["O", 0.4232, 0.0466, 0.2595], ["Sc", 0.3706, 0.5876, 0.9889], ["O", 0.1682, 0.3945, 0.6534], ["Sc", 0.4117, 0.2292, 0.3044], ["O", 0.8357, 0.9898, 0.5837], ["O", 0.4659, 0.5864, 0.1581], ["O", 0.0229, 0.1972, 0.867], ["Sc", 0.5576, 0.4804, 0.2771], ["O", 0.7882, 0.7541, 0.1197], ["O", 0.0814, 0.735, 0.3813], ["Sc", 0.4598, 0.1205, 0.6805], ["O", 0.8895, 0.7327, 0.5748], ["O", 0.5365, 0.9511, 0.7084], ["O", 0.3977, 0.9954, 0.9544], ["O", 0.3875, 0.7135, 0.4111], ["Sc", 0.2077, 0.828, 0.0721], ["O", 0.6601, 0.6927, 0.6657], ["O", 0.5831, 0.2904, 0.3575], ["Er", 0.8593, 0.1466, 0.9889], ["O", 0.6036, 0.554, 0.4387], ["O", 0.8727, 0.2617, 0.4055], ["Sc", 0.6977, 0.2524, 0.7696], ["O", 0.7568, 0.078, 0.3239], ["O", 0.3741, 0.4176, 0.3359], ["O", 0.5686, 0.8668, 0.1587], ["Sc", 0.7471, 0.6973, 0.4586], ["O", 0.8401, 0.2354, 0.6489], ["O", 0.6665, 0.427, 0.708], ["Sc", 0.236, 0.3708, 0.4668], ["O", 0.8884, 0.259, 0.1607]]}, "structure_after_r2scan": {"lattice_angstrom": [[11.011, 0.017, 0.015], [0.017, 11.0, 0.11], [0.015, 0.11, 10.719]], "sites_fractional": [["Er", 0.8168, 0.4518, 0.0187], ["O", 0.2578, 0.2661, 0.9221], ["O", 0.2951, 0.0323, 0.7277], ["Sc", 0.1062, 0.8097, 0.759], ["Sc", 0.0706, 0.6009, 0.9868], ["Sc", 0.4997, 0.6892, 0.5506], ["Sc", 0.4306, 0.2986, 0.9587], ["Sc", 0.2311, 0.7799, 0.5016], ["O", 0.87, 0.5822, 0.3699], ["O", 0.5156, 0.1984, 0.8372], ["O", 0.9226, 0.49, 0.6182], ["Sc", 0.7555, 0.148, 0.5021], ["O", 0.3743, 0.2412, 0.5488], ["Sc", 0.3955, 0.8631, 0.8075], ["O", 0.4419, 0.5252, 0.6453], ["Sc", 0.9615, 0.8814, 0.4771], ["Sc", 0.7393, 0.9277, 0.213], ["O", 0.2273, 0.5567, 0.4734], ["Er", 0.3009, 0.6037, 0.2782], ["Sc", 0.0289, 0.5887, 0.4974], ["O", 0.0561, 0.4126, 0.4055], ["O", 0.3096, 0.9405, 0.4393], ["Sc", 0.9367, 0.7067, 0.2364], ["O", 0.2377, 0.7846, 0.8887], ["Sc", 0.1187, 0.3626, 0.8342], ["Er", 0.1967, 0.0812, 0.9068], ["O", 0.741, 0.2917, 0.9491], ["O", 0.4871, 0.7146, 0.8941], ["Sc", 0.9671, 0.3261, 0.5618], ["Er", 0.5385, 0.3774, 0.5472], ["Er", 0.9046, 0.8621, 0.9722], ["O", 0.1079, 0.9082, 0.5939], ["Sc", 0.9341, 0.1201, 0.2771], ["O", 0.6106, 0.1856, 0.6046], ["Er", 0.8484, 0.6136, 0.7444], ["Sc", 0.9051, 0.4191, 0.2891], ["O", 0.8978, 0.0007, 0.1283], ["Sc", 0.2261, 0.015, 0.2729], ["O", 0.7133, 0.583, 0.9158], ["O", 0.039, 0.7695, 0.0878], ["Sc", 0.6807, 0.2344, 0.2019], ["O", 0.4637, 0.4661, 0.9173], ["O", 0.977, 0.7147, 0.8564], ["O", 0.4922, 0.2477, 0.131], ["O", 0.2148, 0.5284, 0.8675], ["Sc", 0.7103, 0.9176, 0.7222], ["Sc", 0.4553, 0.8674, 0.3231], ["O", 0.3492, 0.753, 0.6528], ["O", 0.0646, 0.1778, 0.6063], ["O", 0.0347, 0.9613, 0.8451], ["O", 0.9608, 0.5354, 0.1418], ["O", 0.2225, 0.6217, 0.0969], ["Sc", 0.6386, 0.7348, 0.0107], ["O", 0.6773, 0.0836, 0.0936], ["O", 0.9736, 0.4676, 0.8943], ["Sc", 0.5721, 0.552, 0.79], ["Sc", 0.2598, 0.558, 0.6792], ["O", 0.1214, 0.6718, 0.6409], ["O", 0.2957, 0.8319, 0.2235], ["O", 0.8375, 0.8278, 0.3464], ["O", 0.5995, 0.8138, 0.4368], ["O", 0.2372, 0.193, 0.3536], ["O", 0.0575, 0.0188, 0.368], ["O", 0.7184, 0.4241, 0.1983], ["O", 0.7898, 0.0583, 0.8269], ["O", 0.7322, 0.8244, 0.8783], ["Sc", 0.9496, 0.0882, 0.719], ["O", 0.1664, 0.0144, 0.0965], ["Sc", 0.5018, 0.0342, 0.083], ["Er", 0.2119, 0.0775, 0.5424], ["O", 0.4229, 0.0487, 0.2532], ["Sc", 0.3626, 0.6017, 0.9792], ["O", 0.1677, 0.3956, 0.6524], ["Sc", 0.4143, 0.2269, 0.3122], ["O", 0.8369, 0.9937, 0.5841], ["O", 0.4674, 0.5921, 0.1552], ["O", 0.0228, 0.1994, 0.8688], ["Sc", 0.5585, 0.4777, 0.2726], ["O", 0.7903, 0.763, 0.1169], ["O", 0.0732, 0.7416, 0.3841], ["Sc", 0.4572, 0.118, 0.6867], ["O", 0.8871, 0.7367, 0.5806], ["O", 0.5371, 0.9507, 0.7151], ["O", 0.3785, 0.9764, 0.9616], ["O", 0.3869, 0.7158, 0.4074], ["Sc", 0.2087, 0.8353, 0.0689], ["O", 0.6612, 0.6789, 0.6581], ["O", 0.5871, 0.2868, 0.3613], ["Er", 0.8663, 0.1495, 0.9913], ["O", 0.6, 0.5503, 0.4357], ["O", 0.8721, 0.264, 0.4081], ["Sc", 0.6928, 0.2459, 0.7754], ["O", 0.7575, 0.0814, 0.3234], ["O", 0.3778, 0.416, 0.3361], ["O", 0.5679, 0.8697, 0.152], ["Sc", 0.7452, 0.6954, 0.463], ["O", 0.8384, 0.2316, 0.6559], ["O", 0.6539, 0.4129, 0.7086], ["Sc", 0.2317, 0.3696, 0.4652], ["O", 0.8926, 0.2633, 0.1582]]}, "run_times": ["r²SCAN and HSE06 on the channel's crystal in our DFT code (8 atoms): 26 s on 16 vCPUs (Intel Xeon).", "melt and quench of the insulator on the channel with PET-MAD, 10 runs (219 atoms): 713 to 1,562 s each on 16 vCPUs (AMD EPYC, Intel Xeon).", "r²SCAN relaxation of the stack in our DFT code, 10 runs (219 atoms): 120 to 293 s each on 16 vCPUs (AMD EPYC, Intel Xeon).", "melt, quench and vibrations of the glass with PET-MAD, on its energy's gradient, 6 runs (100 atoms): 2,928 to 3,114 s each on 4 vCPUs (AMD EPYC).", "r²SCAN relaxation of the glass in our DFT code, 6 runs (100 atoms): 92 to 384 s each on 16 vCPUs (AMD EPYC, Intel Xeon).", "levels of the glass in our DFT code, once with HSE06 and twice with dielectric-dependent PBE0, 6 runs (100 atoms): 246 to 426 s each on 16 vCPUs (AMD EPYC)."]}